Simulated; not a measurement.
{"formula": "Np2O(PO4)2", "space_group": "Cmce", "property": "magnetic ordering temperature, exchange couplings and magnons", "method": {"name": "r²SCAN+U (U = 1 eV on Np) fit to collinear orders' energies, with a classical Monte Carlo", "program": "The DFT code and UppASD 6.0.2", "known_error": "Our tests had too few crystals with such spins to give its error."}, "notes": ["The couplings are from the energies of collinear orders, with the relaxed crystal held. 17 runs were made, in cells of up to 52 atoms. The k-meshes have 12 to 24 points.", "The Curie–Weiss temperature is much rougher than an ordering temperature, and can have the wrong sign where couplings compete.", "With the same couplings, quantum spins S would have mean-field and Curie–Weiss temperatures (S + 1)/S times as large as these classical ones.", "With a U the couplings and magnons may still be too strong. Classical spins order too low, which can hide that in the temperature.", "The remaining notes are on the crystal's structure and ground state.", "The ground state's moments on neptunium are the spins alone, without the orbital moments that spin–orbit coupling brings. The real moments on neptunium, and their order, may be quite different, or they may vanish.", "r²SCAN+U can choose the wrong magnetic order, or give one to a crystal that really has none."], "caution": "Some of these results are doubtful; see the notes after them.", "structure": {"cell": {"a": 7.054, "b": 9.102, "c": 12.595}, "sites": [["Np", "8f", 0, 0.2066, 0.0697], ["P", "8f", 0, 0.1058, 0.3581], ["O", "4a", 0, 0, 0], ["O", "8f", 0, 0.0597, 0.625], ["O", "8f", 0, 0.1408, 0.2406], ["O", "16g", 0.1696, 0.1794, 0.4166]], "relaxed_in": "r²SCAN+U (U = 1 eV on Np)", "starting_structure": "a guess, made by putting other elements into another crystal's structure, and relaxing or resizing it with learned potentials"}, "values": {"neel_temperature_K": null}, "ground_state": {"method": "r²SCAN+U", "program": "dft", "energy_above_hull_meV_per_atom": 0, "magnetic_order": "antiferromagnetic"}, "notes_on_the_results": {"notes": ["Because of the f moments of Np, none of the figures below is given as a value.", "They are fitted to E = −Σ J e·e over pairs of unit vectors, so a positive J favours parallel spins. There are 9 couplings, out to 8.1 Å, which take in those of longer bonds. The fit misses the energies by 0.00 meV per spin, where those energies span 2.9 meV per spin. The spins are Np 3.0 μB, by the orders' net moments. Spin–orbit coupling is left out, and the functional describes the f moments of Np badly, so what follows may be far from the truth.", "The chief couplings in meV, each with the first atom's number of such neighbours and how their spins lie: Np–Np −0.36 (2 at 4.02 Å, opposed), −1.84 (1 at 4.15 Å, opposed), −0.15 (1 at 5.62 Å, opposed), +0.02 (2 at 5.76 Å, parallel), −0.01 (4 at 5.76 Å, parallel), +0.06 (2 at 6.35 Å, opposed), +0.07 (2 at 6.43 Å, parallel), −0.03 (2 at 7.05 Å, parallel), 0.00 (4 at 8.14 Å, opposed).", "All of one atom's couplings add up to: Np +2.67 meV. In such a sum each counts as positive where it favours this order. In the model, parallel spins lie 2.6 meV per spin above this order, with the structure held.", "In the model this order is stable against every small turn, so no spiral, canting or other order lies lower.", "In a classical Monte Carlo (UppASD) it orders at 3.4 K, against 10 K in mean field. The Curie–Weiss temperature is −9.8 K for these classical spins.", "Magnons, by UppASD's linear spin-wave theory without anisotropy: their band is 1.7 meV wide, and long waves travel at 0.75 km/s in the fastest direction and 0.21 in the slowest.", "The remaining notes are on the crystal's structure and ground state.", "In rougher runs, whose k-points may differ, another magnetic order lies only 1.4 meV per Np above the one that is given, and has a gap in r²SCAN+U that is about 0.3 eV narrower."]}, "run_times": {"this_property": ["r²SCAN+U single point, 3 runs (26 atoms, 24 k-points, spin-polarised): 1.9 to 3.0 min each on 4 vCPUs (Intel Xeon), summing to 7.8 min.", "r²SCAN+U single point, 14 runs (spin-polarised): from 33 s (26 atoms, 24 k-points) to 2.2 min (52 atoms, 12 k-points) on 16 vCPUs, summing to 18 min.", "UppASD, classical Heisenberg Monte Carlo temperature scan with the model's ground state and spin waves (4 spins and 40 couplings per cell, supercells of some thousands of spins): 31 s on 16 vCPUs (AMD EPYC).", "Together these used 5.6 vCPU-hours."]}}